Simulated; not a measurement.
{"formula": "Zr5Mn4Ni", "space_group": "P4/mmm", "property": "relaxed structure and formation energy", "method": {"name": "r²SCAN", "program": "dft", "known_error": "On magnetic metals in our tests, it missed measured formation enthalpies by 0.08 eV per atom and volumes by 2% on average. Its competing phases and elements may have used any of our builds. Put on one zero, their energies agreed within 0.13 meV per atom in nine of ten, but about one magnetic run in fifty ended in another state."}, "notes": ["A learned potential took the relaxation's first steps, and DFT finished it. No distortion of lower symmetry was looked for, except any that an order of spins or orbitals brings, so the crystal may be unstable against one.", "The hull is built from a list of measured and predicted phases of these elements, in the same method. Most of those were relaxed by a learned potential and then loosely by DFT, which in a few left the potential's cell as it was.", "In our tests the cohesive energies of 22 transition metals missed by 0.4 eV per atom on average, and a compound carries its elements' errors in proportion.", "The states at the Fermi level are averaged over about 0.1 eV.", "A label such as Zr1 counts that element's sites, in the structure's order.", "Our list of phases has no other structure of this formula, so none was compared.", "r²SCAN can give a metal moments that are too large, or that the real one lacks, and can choose the wrong order.", "r²SCAN's large moments on Mn made several metals' volumes over 5% too large in our tests."], "caution": "Some of these results are doubtful; see the notes after them.", "values": {"formation_energy_eV_per_atom": -0.079, "energy_above_hull_meV_per_atom": 115, "cohesive_energy_eV_per_atom": 4.68, "band_gap_eV": 0.0, "states_at_fermi_level_per_eV_per_atom": 0.7, "unenhanced_sommerfeld_coefficient_mJ_per_K2_per_mol_of_atoms": 1.64, "density_g_per_cm3": 6.65, "volume_Å3_per_atom": 18.34, "magnetic_order": "ferrimagnetic", "kind_of_order_is_decided_in_this_method": false, "net_moment_μB_per_formula_unit": 0.57, "dimensions_of_bonding": 3, "is_polar": false, "nearest_neighbours_Å": {"Zr–Ni": 2.77, "Zr–Mn": 2.92}, "neighbours": {"Zr1": "8 Mn at 2.97 Å and 4 Zr at 3.09 Å [cuboctahedron]", "Zr2": "8 Mn (4 at 2.92 and 4 at 2.96 Å) and 4 Zr at 3.09 Å [cuboctahedron]", "Zr3": "4 Ni at 2.77 Å, 4 Mn at 2.93 Å and 5 Zr (4 at 3.09 and 1 at 3.40 Å)", "Mn1": "8 Zr (4 at 2.92 and 4 at 2.97 Å) and 4 Mn at 3.09 Å [cuboctahedron]", "Mn2": "8 Zr (4 at 2.93 and 4 at 2.96 Å) and 4 Mn at 3.09 Å [cuboctahedron]", "Ni": "8 Zr at 2.77 Å and 4 Ni at 3.09 Å [distorted cuboctahedron]"}, "shortest_distances_of_other_pairs_Å": {"Mn–Ni": 3.65}, "lowest_mixture_of_other_formulas": [{"formula": "ZrMn2", "space_group": "P6_3/mmc", "share_of_atoms": 0.6, "formation_energy_eV_per_atom": -0.171, "structure_is_from": "the Materials Project"}, {"formula": "Zr2Ni", "space_group": "I4/mcm", "share_of_atoms": 0.3, "formation_energy_eV_per_atom": -0.305, "structure_is_from": "the Materials Project"}, {"formula": "Zr", "share_of_atoms": 0.1}], "energy_above_that_mixture_meV_per_atom": 115}, "structure": {"cell": {"a": 3.09, "c": 19.211}, "sites": [["Zr", "1a", 0, 0, 0], ["Zr", "2g", 0, 0, 0.2056], ["Zr", "2g", 0, 0, 0.4116], ["Mn", "2h", 0.5, 0.5, 0.1044], ["Mn", "2h", 0.5, 0.5, 0.3099], ["Ni", "1d", 0.5, 0.5, 0.5]], "relaxed_in": "r²SCAN", "before_relaxation": {"source": "a guess, made by putting other elements into a known structure and scaling its cell", "space_group": "P4/mmm", "cell": {"a": 3.2, "c": 15.759}, "sites": [["Zr", "1a", 0, 0, 0], ["Zr", "2g", 0, 0, 0.2033], ["Zr", "2g", 0, 0, 0.4013], ["Mn", "2h", 0.5, 0.5, 0.1014], ["Mn", "2h", 0.5, 0.5, 0.3066], ["Ni", "1d", 0.5, 0.5, 0.5]]}}, "notes_on_the_results": {"notes": ["The crystal's relaxation moved far from the starting structure.", "The formation energy is relative to ω-Zr (lower in r²SCAN than its usual form), antiferromagnetic δ-Mn (lower in r²SCAN than its usual form) and ferromagnetic fcc Ni.", "The magnetic order is undecided, since the lowest states are too close to rank with confidence.", "Against the structure on which the magnetic orders were first compared, the lowest one's relaxation strains the crystal by up to 2.7%."]}, "run_times": {"relaxation_and_ground_state": ["The learned potential PET-OMat, first guess at the structure, which DFT may not use (10 atoms): 8 s on 4 vCPUs (AMD EPYC).", "r²SCAN single point, 3 runs (10 atoms, spin-polarised): from 28 s (50 k-points) to 84 s (288 k-points, light settings) on 4 vCPUs (AMD EPYC), summing to 2.6 min.", "r²SCAN single point (20 atoms, 144 k-points, spin-polarised, light settings): 46 s on 16 vCPUs (AMD EPYC).", "r²SCAN relaxation, 6 runs (spin-polarised): from 15 s (10 atoms, 196 k-points, 4 steps) to 58 s (20 atoms, 98 k-points, 6 steps) on 16 vCPUs (AMD EPYC), summing to 3.3 min.", "r²SCAN single point, 9 runs (10 atoms, spin-polarised, light settings): from 19 s (288 k-points) to 34 s (324 k-points) on 4 vCPUs (AMD EPYC), summing to 4.1 min.", "r²SCAN single point, 27 runs (spin-polarised): from 11 s (10 atoms, 512 k-points, light settings) to 2.1 min (40 atoms, 128 k-points, light settings) on 16 vCPUs (AMD EPYC), summing to 13 min.", "r²SCAN single point with band energies (10 atoms, 484 k-points, bands at 147 k-points, spin-polarised): 25 s on 16 vCPUs (AMD EPYC).", "Together these used 5.2 vCPU-hours."]}}